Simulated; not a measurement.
{"formula": "CsBiSe2", "space_group": "R-3m", "property": "Bader charges", "method": {"name": "r²SCAN+rVV10, with Bader's analysis of the density", "program": "our DFT code", "known_error": "In our tests on over 100 crystals, our DFT code's and VASP's mean charges of an element differed by 0.01 e in the median, and by about 0.3 e at most, in perchlorates, where our DFT code's match a calculation with all the electrons."}, "notes": ["A Bader charge is not an oxidation state: in a salt it's usually smaller, and in an alloy it also counts how the atoms share the space.", "Our own script averages the atoms' charges, and gives any maximum of the density on a bond between two like atoms of a non-metal or metalloid to those atoms.", "The values leave out spin–orbit coupling.", "The remaining notes are on the crystal's structure and ground state.", "Without spin–orbit coupling, the gap in r²SCAN+rVV10 of a compound of Pb, Bi or Po can be far wider than the real one, as it is in PbTe and Bi₂Te₃.", "With spin–orbit coupling a gap in r²SCAN+rVV10 is usually too narrow, so it needn't be nearer the real one than the gap without."], "caution": "The crystal's structure or ground state is in some doubt; see the notes after the results.", "values": {"mean_charges_e": {"Cs": 0.77, "Bi": 1.19, "Se": -0.98}, "mean_basin_volumes_Å3": {"Cs": 37.6, "Bi": 24.3, "Se": 36.1}}, "structure": {"cell": {"a": 4.303, "c": 25.093}, "sites": [["Cs", "3a", 0, 0, 0], ["Bi", "3b", 0, 0, 0.5], ["Se", "6c", 0, 0, 0.2315]], "relaxed_in": "r²SCAN+rVV10", "starting_structure": "a calculated one from the Alexandria database"}, "ground_state": {"method": "r²SCAN+rVV10", "program": "our DFT code", "energy_above_hull_meV_per_atom": 0, "magnetic_order": "none"}, "notes_on_the_results": {"notes": ["The remaining notes are on the crystal's structure and ground state.", "Learned potentials relaxed some other structures of this formula and put them higher, and DFT didn't calculate them, so one may still be lower."]}, "run_times": {"this_property": ["Our DFT code, r²SCAN+rVV10 single point with Bader charges (4 atoms, 338 k-points): 12 s on 4 vCPUs (Intel Xeon)."]}}